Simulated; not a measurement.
{"formula": "Mg8CoGa2", "space_group": "C2/m", "property": "electric field gradients and quadrupole couplings", "method": {"name": "r²SCAN", "program": "dft", "known_error": "In our tests on 74 crystals, none a known magnet or with a U, 83 quadrupole couplings lay typically 10% from the measured ones, but small ones can be far off, and in four salts with nearly degenerate d orbitals Fe's Mössbauer splittings were mostly 1.6 to 3 times too large."}, "notes": ["The gradients are for atoms at rest. Vzz is the tensor's principal value of largest size. A coupling is the size of eQVzz/h, for the isotope's tabulated quadrupole moment Q (Stone, IAEA, INDC(NDS)-0833, 2021). A site's number counts its element's sites in the structure's order.", "The gradients are those of the magnetic state, whose order, uneven filling of the orbitals or slight distortion can give a site a gradient or an asymmetry that the structure's symmetry forbids. Where it makes a site's atoms differ, the largest is given. An NQR line leaves out the hyperfine field of that order, which would split it.", "The remaining notes are on the crystal's structure and ground state.", "r²SCAN puts the magnetic metals Cr, Fe and Co too low in energy beside many of their compounds, so one that has been made can seem unstable, most of all where that element is among its competing phases.", "r²SCAN can give a metal moments that are too large, or that the real one lacks, and can choose the wrong order."], "caution": "Some of these results are doubtful; see the notes after them.", "values": {"sites": {"Mg1": {"Vzz_1e21_V_per_m2": 1.92, "asymmetry": 0.47, "isotope": "25Mg", "quadrupole_coupling_size_MHz": 9.22, "highest_NQR_line_MHz": 2.66}, "Mg2": {"Vzz_1e21_V_per_m2": -0.52, "asymmetry": 0.51, "isotope": "25Mg", "quadrupole_coupling_size_MHz": 2.53, "highest_NQR_line_MHz": 0.725}, "Mg3": {"Vzz_1e21_V_per_m2": -0.27, "asymmetry": 0.57, "isotope": "25Mg", "quadrupole_coupling_size_MHz": 1.29, "highest_NQR_line_MHz": 0.367}, "Mg4": {"Vzz_1e21_V_per_m2": 1.05, "asymmetry": 0.81, "isotope": "25Mg", "quadrupole_coupling_size_MHz": 5.07, "highest_NQR_line_MHz": 1.38}, "Co": {"Vzz_1e21_V_per_m2": 0.76, "asymmetry": 0.88, "isotope": "59Co", "quadrupole_coupling_size_MHz": 7.74, "highest_NQR_line_MHz": 1.52}, "Ga": {"Vzz_1e21_V_per_m2": 3.61, "asymmetry": 0.74, "Vzz_axis": "at 55° to its shortest bond (to Mg)", "isotope": "69Ga", "quadrupole_coupling_size_MHz": 14.9, "highest_NQR_line_MHz": 8.12}}}, "structure": {"cell": {"a": 15.43, "b": 4.562, "c": 6.702, "beta": 113.48}, "sites": [["Mg", "4i", 0.0991, 0, 0.4338], ["Mg", "4i", 0.1609, 0, 0.9293], ["Mg", "4i", 0.3145, 0, 0.7389], ["Mg", "4i", 0.4783, 0, 0.209], ["Co", "2a", 0, 0, 0], ["Ga", "4i", 0.3188, 0, 0.3224]], "relaxed_in": "r²SCAN", "starting_structure": "a calculated one from the Alexandria database"}, "ground_state": {"method": "r²SCAN", "program": "dft", "energy_above_hull_meV_per_atom": 83, "magnetic_order": "antiferromagnetic"}, "notes_on_the_results": {"notes": ["By Löwdin's projections, Ga's p orbital along the axis of Vzz holds 1.24 electrons, and the two across it 1.33 each on average. These counts move charge from anions to cations, so they compare only between sites with like neighbours, and to about 0.03 electron. In our tests an imbalance of under 0.2 electron followed the gradient poorly.", "At Mg1, Mg2, Mg3, Mg4 and Co, a coarser mesh of k-points may change the gradient by up to a quarter, or by 0.04 × 10²¹ V/m² where it is small.", "Where the asymmetry is near 1, Vzz's sign and axis say little."]}, "run_times": {"this_property": ["r²SCAN single point with electric field gradients, 2 runs (22 atoms, spin-polarised): 2.2 min (216 k-points) and 8.1 min (480 k-points) on 16 vCPUs (AMD EPYC).", "r²SCAN single point (22 atoms, 216 k-points, spin-polarised): 4.0 min on 16 vCPUs (AMD EPYC).", "Together these used 3.8 vCPU-hours."]}}